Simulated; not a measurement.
{"formula": "SrWON2", "space_group": "P1", "property": "spontaneous polarisation and its reversal", "method": {"name": "r²SCAN, by the Berry phase along a path from a relaxed non-polar structure, at 0 K", "program": "The DFT code, with our own scripts for that structure, the path, the branch and the barrier", "known_error": "In our tests on 22 ferroelectric phases, the polarisation at 0 K was typically 28% from the one measured at finite temperature and usually too high, by half or more in all five with barriers under 5 meV per atom. At worst it was 6.6 times the measured one in SrBi₂Ta₂O₉ and 3.5 times in Sn₂P₂S₆, or 1.9 and 2.3 times other published values, which we took up only after seeing those misses. No measurement tests the barrier or the field."}, "notes": ["The polarisation by this route is the change from the reference, a non-polar structure halfway to the reversed crystal, on the one branch that the Berry phase follows over 7 points of a path from there to the crystal, which are interpolated and not relaxed. It is the charge that this route carries, and one that moves other atoms, or turns whole molecules, can give another size or the opposite sign.", "The components add as vectors along the cell's oblique axes, and so aren't projections.", "The reference was relaxed with its symmetry held, and is given with its own axes, origin and order of sites.", "The reference is the top of the path. Another route could be easier.", "The ideal field comes from the path's steepest slope of the energy against the polarisation, with the whole crystal turning over at once. Real crystals switch at far lower fields, by moving the walls between domains, if they don't break down first.", "Of five far references that were found, DFT was given only the two that a learned potential, PET-OMat, chose after relaxing each itself. No value here is the potential's.", "References were sought only in the crystal's primitive cell. An antipolar order that needs a larger cell wasn't tried, and could lie far lower, even below the crystal.", "Beside a near reference, a far one is taken for the top of the polar well only where a firm path with a low barrier leads to it.", "The values leave out spin–orbit coupling."], "caution": "Some of these results are doubtful; see the notes after them.", "values": {"spontaneous_polarisation_μC_per_cm2": null, "switching_barrier_upper_bound_meV_per_atom": 214, "polar_well_depth_upper_bound_meV_per_atom": 214, "ideal_switching_field_upper_bound_MV_per_cm": 252, "polarisation_by_this_route_μC_per_cm2": 24.4, "its_components_along_the_axes_μC_per_cm2": {"a": -27.8, "b": 7.1, "c": 6.8}, "quanta_between_branches_μC_per_cm2": {"a": 34.9, "b": 35.2, "c": 60.9}, "shifts_along_the_polarisation_Å": {"Sr1": -0.19, "Sr2": -0.17, "Sr3": -0.23, "Sr4": -0.21, "W1": 0.0, "W2": -0.46, "W3": -0.23, "W4": -0.14, "O1": -0.2, "O2": -0.24, "O3": 0.37, "O4": 0.07, "N1": -1.19, "N2": -0.24, "N3": -0.1, "N4": -0.39, "N5": -0.17, "N6": -0.96, "N7": -0.04, "N8": -0.27}, "reference_band_gap_eV": 0.7, "reference_energy_above_the_crystal_meV_per_atom": 214, "reference_structure": {"space_group": "P-1", "cell": {"a": 5.672, "b": 5.78, "c": 10.264, "alpha": 77.42, "beta": 73.99, "gamma": 60.86}, "sites": [["Sr", "1a", 0, 0, 0], ["Sr", "1h", 0.5, 0.5, 0.5], ["Sr", "2i", 0.2487, 0.2387, 0.2538], ["W", "2i", 0.0936, 0.1748, 0.6252], ["W", "2i", 0.3735, 0.3379, 0.8765], ["O", "1b", 0, 0, 0.5], ["O", "1c", 0, 0.5, 0], ["O", "2i", 0.413, 0.8661, 0.613], ["N", "1d", 0.5, 0, 0], ["N", "1g", 0, 0.5, 0.5], ["N", "2i", 0.2031, 0.8111, 0.2441], ["N", "2i", 0.2388, 0.3118, 0.7332], ["N", "2i", 0.3939, 0.6321, 0.8709]]}}, "structure": {"cell": {"a": 5.613, "b": 5.664, "c": 9.802, "alpha": 74.53, "beta": 73.71, "gamma": 60.72}, "sites": [["Sr", "1a", 0, 0, 0], ["Sr", "1a", 0.2345, 0.2729, 0.2445], ["Sr", "1a", 0.4874, 0.5349, 0.4836], ["Sr", "1a", 0.7432, 0.7678, 0.7451], ["W", "1a", 0.1028, 0.1576, 0.6115], ["W", "1a", 0.386, 0.3946, 0.8575], ["W", "1a", 0.6352, 0.6164, 0.1075], ["W", "1a", 0.8409, 0.9211, 0.3731], ["O", "1a", 0.2469, 0.7507, 0.2658], ["O", "1a", 0.2693, 0.1867, 0.7797], ["O", "1a", 0.4949, 0.0039, 0.036], ["O", "1a", 0.773, 0.7159, 0.2675], ["N", "1a", 0.0091, 0.5044, 0.5214], ["N", "1a", 0.2609, 0.7146, 0.7431], ["N", "1a", 0.4762, 0.5272, 0.0013], ["N", "1a", 0.5114, 1.0057, 0.5053], ["N", "1a", 0.7396, 0.2472, 0.2466], ["N", "1a", 0.7596, 0.2258, 0.7665], ["N", "1a", 0.9836, 0.507, 1.0007], ["N", "1a", 0.9972, 0.029, 0.4967]], "relaxed_in": "r²SCAN", "starting_structure": "a calculated one from the Open Quantum Materials Database"}, "ground_state": {"method": "r²SCAN", "program": "dft", "energy_above_hull_meV_per_atom": 0, "magnetic_order": "none"}, "notes_on_the_results": {"notes": ["The polarisation is given as this route's and not as the crystal's, since the route carries so little charge for its barrier that a field is unlikely to drive it.", "The shifts of the crystal's sites run from the reference to the crystal, and are measured from the mean of the O atoms. The largest shift in any direction is 1.40 Å, of N.", "The path has a gap at every point that was calculated.", "The search went on to far references, which take a large shear, or a shift of over 1.2 Å for some atom or 0.56 Å as a root mean square. Their paths' values are printed only for comparison, since a real crystal may well not switch by so long a route.", "A far one, in space group P-1, lies 178 meV per atom above the crystal. Its unrelaxed path's barrier is 284 meV per atom, and it carries 139 μC/cm².", "The remaining notes are on the crystal's structure and ground state.", "At its size, the gap in r²SCAN is typically 20 to 40% too narrow, by our tests, and can be under half the real one."]}, "run_times": {"this_property": ["r²SCAN relaxation, 8 runs (20 atoms): from 14 s (75 k-points, 2 steps) to 56 s (75 k-points, 19 steps) on 16 vCPUs, summing to 3.4 min.", "r²SCAN single point, 4 runs (20 atoms): from 12 s (168 k-points) to 47 s (378 k-points) on 16 vCPUs, summing to 2.0 min.", "r²SCAN single point with band energies, 4 runs (20 atoms): from 19 s (90 k-points, bands at 7 k-points) to 36 s (90 k-points, bands at 232 k-points) on 16 vCPUs (Intel Xeon), summing to 1.9 min.", "r²SCAN single point with Berry-phase polarisation, 16 runs (20 atoms, 196 k-points): 20 to 52 s each on 16 vCPUs, summing to 8.5 min.", "The learned potential PET-OMat, screening of polarisation-switching paths (20 atoms, 5 paths): 57 s on 4 vCPUs (AMD EPYC).", "Together these used 4.3 vCPU-hours."]}}